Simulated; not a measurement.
{"series": "Exchange of F in SiF4 with a co-reactant, in the gas", "what_changes": "the co-reactant", "about": "These values are gathered from the members' own records, and the series may have further members that aren't given here. A pair of members is compared in the methods that have both. The methods disagree on it if two put it in opposite orders, each by more than any stated margin, and it's otherwise too close to tell if one is within that margin. Signs are counted likewise. A percentage is null where the mean size is within the margin. Agreement between methods doesn't show that they're right.", "quantities": [{"quantity": "the reaction's enthalpy at 298 K, in kJ/mol", "methods_and_checks": ["Single points, in Gaussian bases, on PBE0-D3(BJ) structures, with shared vibrational and spin–orbit terms. CCSD(T) is in a triple-zeta basis, with MP2's correction to quadruple zeta. A member may never have been made. The check that follows covers only the members that are marked as within it. On 30 measured exchange enthalpies (nearly all the mean, per ligand, of replacing all of a centre's halides, methyls or hydrides with HF or water), ωB97M-V is off by a mean of 5 kJ/mol (11%), and passes the marks that were set beforehand."], "members": [{"member": "NH3, which leaves NH2 on the centre and gives H–F", "note": "It's within the check.", "ωB97M-V": 63.4, "PBE0-D3(BJ)": 59.8, "r²SCAN-D4": 69.1, "ωB97M(2)": 64.9, "CCSD(T)": 68.6}, {"member": "H2O, which leaves OH on the centre and gives H–F", "note": "It's within the check.", "ωB97M-V": 28.9, "PBE0-D3(BJ)": 27.2, "r²SCAN-D4": 31.1, "ωB97M(2)": 29.7, "CCSD(T)": 31.3}, {"member": "H2S, which leaves SH on the centre and gives H–F", "ωB97M-V": 89.1, "PBE0-D3(BJ)": 79.9, "r²SCAN-D4": 91.0, "ωB97M(2)": 89.8, "CCSD(T)": 96.0}], "agreement": {"margin": 4.0, "all methods": {"on_each_member's_sign": {"agree": 3, "disagree": 0}, "on_each_pair's_order": {"agree": 3, "disagree": 0}}, "PBE0-D3(BJ) against ωB97M-V": {"on_each_member's_sign": {"agree": 3, "disagree": 0}, "on_each_pair's_order": {"agree": 3, "disagree": 0}, "mean_difference": -4.83, "mean_absolute_difference_as_percent_of_the_mean_size": 8.0, "mean_absolute_difference_in_changes_between_members_as_percent_of_their_mean_size": 12.5}, "r²SCAN-D4 against ωB97M-V": {"on_each_member's_sign": {"agree": 3, "disagree": 0}, "on_each_pair's_order": {"agree": 3, "disagree": 0}, "mean_difference": 3.27, "mean_absolute_difference_as_percent_of_the_mean_size": 5.4, "mean_absolute_difference_in_changes_between_members_as_percent_of_their_mean_size": 6.3}, "ωB97M(2) against ωB97M-V": {"on_each_member's_sign": {"agree": 3, "disagree": 0}, "on_each_pair's_order": {"agree": 3, "disagree": 0}, "mean_difference": 1.0, "mean_absolute_difference_as_percent_of_the_mean_size": 1.7, "mean_absolute_difference_in_changes_between_members_as_percent_of_their_mean_size": 1.3}, "CCSD(T) against ωB97M-V": {"on_each_member's_sign": {"agree": 3, "disagree": 0}, "on_each_pair's_order": {"agree": 3, "disagree": 0}, "mean_difference": 4.83, "mean_absolute_difference_as_percent_of_the_mean_size": 8.0, "mean_absolute_difference_in_changes_between_members_as_percent_of_their_mean_size": 7.5}}}, {"quantity": "the saddle point's enthalpy over the separate reactants at 298 K, in kJ/mol", "methods_and_checks": ["Single points, in Gaussian bases, on PBE0-D3(BJ) structures, with shared vibrational and spin–orbit terms. CCSD(T) is in a triple-zeta basis, with MP2's correction to quadruple zeta. A member may never have been made. The check that follows covers only the members that are marked as within it. A check on 9 measured activation energies (of β-hydride elimination from alkyls of B, Al and Ga, and of the decay of SiH4, Si2H6 and GeH4) missed its marks, as only 5 gave a saddle in PBE0. With ωB97M-V added for such saddles, 9 of the same cases give one, and ωB97M-V is off by a mean of 10 kJ/mol (6.3%), and most on Si2H6, whose saddle lies under its products. Its changes between like molecules are 83% off, and too few are clear for a verdict. Any complex of the two reactants isn't calculated here. Where a Lewis acid meets a base such as NH3 or H2O, the barrier from their complex can be higher by 100 kJ/mol or more."], "members": [{"member": "NH3, which leaves NH2 on the centre and gives H–F", "ωB97M-V": 100.3, "PBE0-D3(BJ)": 92.0, "r²SCAN-D4": 92.1, "ωB97M(2)": 107.2, "CCSD(T)": 116.5}, {"member": "H2O, which leaves OH on the centre and gives H–F", "ωB97M-V": 92.6, "PBE0-D3(BJ)": 88.5, "r²SCAN-D4": 83.3, "ωB97M(2)": 100.6, "CCSD(T)": 107.0}, {"member": "H2S, which leaves SH on the centre and gives H–F", "ωB97M-V": 165.1, "PBE0-D3(BJ)": 150.0, "r²SCAN-D4": 148.0, "ωB97M(2)": 174.0, "CCSD(T)": 184.9}], "agreement": {"margin": 4.0, "all methods": {"on_each_member's_sign": {"agree": 3, "disagree": 0}, "on_each_pair's_order": {"agree": 2, "disagree": 0, "too_close_to_tell": 1}}, "PBE0-D3(BJ) against ωB97M-V": {"on_each_member's_sign": {"agree": 3, "disagree": 0}, "on_each_pair's_order": {"agree": 2, "disagree": 0, "too_close_to_tell": 1}, "mean_difference": -9.17, "mean_absolute_difference_as_percent_of_the_mean_size": 7.7, "mean_absolute_difference_in_changes_between_members_as_percent_of_their_mean_size": 15.2}, "r²SCAN-D4 against ωB97M-V": {"on_each_member's_sign": {"agree": 3, "disagree": 0}, "on_each_pair's_order": {"agree": 3, "disagree": 0}, "mean_difference": -11.5, "mean_absolute_difference_as_percent_of_the_mean_size": 9.7, "mean_absolute_difference_in_changes_between_members_as_percent_of_their_mean_size": 12.3}, "ωB97M(2) against ωB97M-V": {"on_each_member's_sign": {"agree": 3, "disagree": 0}, "on_each_pair's_order": {"agree": 3, "disagree": 0}, "mean_difference": 7.93, "mean_absolute_difference_as_percent_of_the_mean_size": 6.6, "mean_absolute_difference_in_changes_between_members_as_percent_of_their_mean_size": 2.8}, "CCSD(T) against ωB97M-V": {"on_each_member's_sign": {"agree": 3, "disagree": 0}, "on_each_pair's_order": {"agree": 3, "disagree": 0}, "mean_difference": 16.8, "mean_absolute_difference_as_percent_of_the_mean_size": 14.1, "mean_absolute_difference_in_changes_between_members_as_percent_of_their_mean_size": 7.4}}}]}